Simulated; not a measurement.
{"formula": "Nb3Co3Ir2", "space_group": "Pmmm", "property": "a calculation that gave no result", "of": {"calculation": "small strains"}, "method": {"name": "small strains, for the crystal as relaxed in r²SCAN", "program": "The DFT code for the ground state"}, "notes": ["The remaining notes are on the crystal's structure and ground state.", "r²SCAN puts the magnetic metals Cr, Fe and Co too low in energy beside many of their compounds, so one that has been made can seem unstable, most of all where that element is among its competing phases.", "r²SCAN can give a metal moments that are too large, or that the real one lacks, and can choose the wrong order."], "caution": "The crystal's structure or ground state is in some doubt; see the notes after the results.", "structure": {"cell": {"a": 3.739, "b": 3.839, "c": 7.891}, "sites": [["Nb", "1a", 0, 0, 0], ["Nb", "2r", 0, 0.5, 0.2747], ["Co", "1c", 0, 0, 0.5], ["Co", "1f", 0.5, 0.5, 0], ["Co", "1h", 0.5, 0.5, 0.5], ["Ir", "2s", 0.5, 0, 0.267]], "relaxed_in": "r²SCAN", "starting_structure": "a calculated one from the Alexandria database"}, "ground_state": {"method": "r²SCAN", "program": "dft", "energy_above_hull_meV_per_atom": 81, "magnetic_order": "antiferromagnetic"}, "notes_on_the_results": {"notes": ["A strained cell's electrons did not reach self-consistency.", "The remaining notes are on the crystal's structure and ground state.", "In its magnetic order, a distortion strains the crystal by up to 0.3%, which is averaged out in the structure that is given."]}, "run_times": {"this_calculation": ["r²SCAN relaxation in a fixed cell for the elastic constants, 5 runs (16 atoms, 486 k-points, spin-polarised): from 2.0 min (4 steps) to 4.1 min (5 steps) on 16 vCPUs (Intel Xeon), summing to 15 min.", "r²SCAN relaxation in a fixed cell for the elastic constants, 10 runs (16 atoms, 486 k-points, spin-polarised): from 6.3 min (3 steps) to 19 min (4 steps) on 16 vCPUs (Intel Xeon), summing to 1.9 h.", "r²SCAN relaxation in a fixed cell for the elastic constants, with its SCF unconverged, 7 runs (16 atoms, 486 k-points, spin-polarised): 9.1 to 27 min each on 16 vCPUs (Intel Xeon), summing to 2.1 h.", "r²SCAN relaxation in a fixed cell for the elastic constants, unconverged (16 atoms, 486 k-points, spin-polarised, 30 steps): 26 min on 16 vCPUs (Intel Xeon).", "r²SCAN single point for the elastic constants (16 atoms, 486 k-points, spin-polarised): 5.0 min on 16 vCPUs (Intel Xeon).", "Together these used 76 vCPU-hours."]}}